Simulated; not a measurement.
{"fragment": "CH2OH", "formula": "CH3O", "covered_by": "O*, 12 in the cell, or 11.9 a nm²", "face": "Rh(111)", "about": "Part of a network of reactions for the thermal atomic layer deposition of Rh on itself. The slab was cut from the crystal at rev-vdW-DF2's lattice (a = 3.811 Å), and is 6.6 Å thick, with its lowest 50% of atoms held. In rev-vdW-DF2's tests of this slab with Cl, CO and an adatom, a finer k-mesh than the energies' moved an energy of adsorption by up to 0.01 eV (0.6%), a wider cell (where the site was the same) by 0.04 eV (2.1%), and more held layers by 0.06 eV (3.0%), where the percentages are of those energies' mean size. The clean slab has no moment in rev-vdW-DF2, but r²SCAN+rVV10 has a magnetic state that is 3 meV an atom lower, which isn't used.", "method": "Plane-wave PAW DFT in our DFT code. rev-vdW-DF2 made the structures and vibrations, from starts that learned potentials proposed, and r²SCAN+rVV10, optB88-vdW and RPBE are single points on those structures. optB88-vdW is close kin to rev-vdW-DF2, so their agreement shows little. RPBE has no dispersion, so it binds large fragments too weakly, to the slab and to each other. A star marks what is adsorbed. Energies are electronic, with no zero-point energy unless they say so. PET-MAD ran with D3 dispersion. The slab is Rh64, with its lowest 32 atoms held, in a cell of 1.01 nm² by 22.5 Å, with a dipole correction. Its k-mesh is 2×2 shifted for structures and 3×3 shifted for energies, which are extrapolated from a Gaussian smearing of 0.2 eV. Each energy had a search for lower electronic states. rev-vdW-DF2's also tested for a magnet, and the other methods have spin only where it found one. In a bond or a structure the slab's atoms are marked (s) and the layer's (l), and z is from the slab's highest atom under the layer alone. Atoms count as bonded within 1.22 times the sum of their covalent radii plus 0.1 Å, and hollows of different stacking aren't told apart. Wavenumbers are with the slab held still, so by the reduced mass the stretch of a bond to one of its atoms is too low, by up to about half where that atom is much the lighter. The layer is held still too, so the stretch of a heavy atom's bond to one of its light atoms can be several times too low. The layer's copies are spectators, and whatever the equation names is added to them. Every structure has that same count, which stay whole on the slab but are arranged anew, and its energy is taken against the layer alone, as its own search arranged it, which needn't be the lowest way. What is added can squeeze the spectators into the rest of a small cell, which can cost more than on a wide face at this coverage. Only a metal atom that is added, bare or in a complex, may bond to spectators, and not if one of its ligands is their like. Any other bond to one counts as another species, and so as another step. Whether such a layer would form, or last at a process's temperature, isn't tested here.", "the_layer_alone_in_rev-vdW-DF2": {"copies_by_their_bonds": {"O to 3 Rh": 12}}, "known_errors": ["Against 9 binding energies of H, O and small molecules on Ru, Rh and Ir, derived from measurements, the mean absolute error was 0.33 eV (29% of the mean size) in rev-vdW-DF2, 0.49 (43%) in r²SCAN+rVV10, 0.33 (29%) in optB88-vdW and 0.29 (25%) in RPBE. In rev-vdW-DF2, all of them were too strong. RPBE's error is mostly that of NH₃ and two alkanes, which it binds too weakly or not at all. In rev-vdW-DF2, 7 differences between them of over 0.2 eV (0.61 on average) were 25% off, and 100% had the right sign. So rev-vdW-DF2 missed our pass mark (0.2 eV and 25%, with differences under 50% off and 85% right in sign). Trends between faces are barely tested. No measured case had a halogen, a precursor or a large ligand, or was on Mo or a compound.", "That check is of clean faces. Among spectators only two values were checked, water's binding among O on Ru and CO's barrier to burning among O on Rh (with 0.44 of a layer, against the measured 0.5), and the mean absolute error was 0.18 eV (20% of the mean size) in rev-vdW-DF2, 0.33 (37%) in r²SCAN+rVV10, 0.18 (21%) in optB88-vdW and 0.27 (30%) in RPBE. These are too few for a pass.", "A lower arrangement may exist. A fragment that is no step's reactant has seldom had such a start.", "Of 161 random states and tops on covered faces, a search twice as long from another seed found one lower by over 0.1 eV for 29 (18%), by 1.12 eV at most, and only a higher one for 25. It found one for 1 of the 2 that had none.", "In 14 random cases with no spin in the narrower cells, VASP's r²SCAN+rVV10 gave the saddles' heights over their two ends within 0.008 eV of this program's on average (1.0% of their mean size), and 0.04 eV at worst."], "search": "The learned potential PET-MAD relaxed 72 starts, and then 32 changes to the lowest. Some were set aside, as it bonded to a spectator (17 starts). Another learned potential relaxed the lowest again. DFT relaxed 4 of the proposed structures.", "reaction": "CH4(g) + H2O(g) → CH2OH* + 1.5 H2(g)", "its_energy_eV": {"covered": {"rev-vdW-DF2": 1.3, "r²SCAN+rVV10": 1.23, "optB88-vdW": 1.2, "RPBE": 2.15, "range": "0.95 eV, 65% of their mean size (0.10 eV without RPBE)", "signs": "agree"}, "clean": {"rev-vdW-DF2": 0.9, "r²SCAN+rVV10": 0.87, "optB88-vdW": 0.87, "RPBE": 1.75}}, "rise_from_the_clean_face_eV": {"rev-vdW-DF2": 0.39, "r²SCAN+rVV10": 0.36, "optB88-vdW": 0.33, "RPBE": 0.4, "range": "0.07 eV, 19% of their mean size (0.06 eV without RPBE)", "signs": "agree"}, "in_rev-vdW-DF2": {"bonded": "C to 1 Rh", "bonded_on_the_clean_face": "C to 1 Rh; O to 1 Rh", "bonds_to_the_slab_Å": {"C1–Rh(s)": [2.18]}, "own_bonds_Å": {"C1–H2": 1.1, "C1–H3": 1.1, "C1–O4": 1.36, "O4–H5": 0.98}, "bader_charge_e": 0.19, "bader_charges_e": {"C1": 0.49, "H2": 0.08, "H3": 0.07, "O4": -1.04, "H5": 0.59}, "work_function_eV": {"the_layer_alone": 6.73, "with_it": 6.23}, "wavenumbers_cm-1": "93 123 149 202 392 552 760 1011 1101 1181 1357 1416 2947 3063 3489", "to_the_nearest_spectators_Å": ["H5–O(l) 2.01", "H5–O(l) 2.74", "C1–O(l) 3.04"], "structure_Å": "C1 0.00 0.00 2.11; H2 -0.99 -0.39 2.36; H3 0.83 -0.70 2.30; O4 0.16 1.23 2.66; H5 1.11 1.50 2.59; Rh(s) -0.01 0.05 -0.07; O(l) 2.51 1.52 1.15; O(l) 1.17 3.83 1.15; O(l) -0.01 -2.89 1.17"}, "run_times": ["a search for a fragment's layers with the learned potential PET-MAD (84 atoms): 712 s on 16 vCPUs (AMD EPYC).", "anneals by molecular dynamics, and relaxations with a learned potential, and not DFT (76 atoms): 110 s on one shared H100.", "relaxations with a learned potential, and not DFT, 2 runs (76 to 81 atoms): 1 to 2 s each on one shared H100.", "rev-vdW-DF2 relaxation of a slab in our DFT code, 9 runs (76 to 81 atoms): 27 to 141 s each on 16 vCPUs (AMD EPYC, Intel Xeon).", "rev-vdW-DF2 single point on a slab in our DFT code, with a search for lower electronic states, 3 runs (76 to 81 atoms): 16 to 413 s each on 16 vCPUs (AMD EPYC, Intel Xeon).", "a search for a fragment's poses with the learned potential PET-MAD (69 atoms): 173 s on 16 vCPUs (AMD EPYC).", "a search for a fragment's poses among spectators with the learned potential PET-MAD (81 atoms): 241 s on 16 vCPUs (Intel Xeon).", "r²SCAN+rVV10 single point on a slab in our DFT code, with a search for lower electronic states, 2 runs (76 to 81 atoms): 114 to 253 s each on 16 vCPUs (AMD EPYC, Intel Xeon).", "optB88-vdW single point on a slab in our DFT code, with a search for lower electronic states, 2 runs (76 to 81 atoms): 37 to 125 s each on 16 vCPUs (AMD EPYC, Intel Xeon).", "RPBE single point on a slab in our DFT code, with a search for lower electronic states, 2 runs (76 to 81 atoms): 30 to 160 s each on 16 vCPUs (AMD EPYC, Intel Xeon).", "rev-vdW-DF2 force constants of an adsorbate by finite differences in our DFT code (81 atoms): 866 s on 16 vCPUs (Intel Xeon)."]}